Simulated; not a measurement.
{"formula": "TiPd2Au4", "space_group": "C2/m", "property": "relaxed structure and formation energy", "method": {"name": "r²SCAN", "program": "our DFT code", "known_error": "On alloys and other crystals with few anions or none in our tests, it missed measured formation enthalpies by 0.05 eV per atom and volumes by 1.5% on average. Its competing phases and elements may have used any of our builds. Put on one zero, their energies agreed within 0.13 meV per atom in nine of ten, but about one magnetic run in fifty ended in another state."}, "notes": ["A learned potential took the relaxation's first steps, and DFT finished it. No distortion of lower symmetry was looked for, except any that an order of spins or orbitals brings, so the crystal may be unstable against one.", "The values with spin–orbit coupling rest on a further run, with no atom moved. All the others leave it out. In our tests on six compounds, our DFT code and VASP differed by 0.01 eV per atom on average in the coupling's effect on the formation energy.", "The hull is built from a list of measured and predicted phases of these elements, in the same method. Most of those were relaxed by a learned potential and then loosely by DFT, which in a few left the potential's cell as it was.", "In our tests the cohesive energies of 22 transition metals missed by 0.4 eV per atom on average, and a compound carries its elements' errors in proportion.", "The states at the Fermi level are averaged over about 0.1 eV.", "A label such as Au1 counts that element's sites, in the structure's order.", "The formation energy is relative to ω-Ti (lower in r²SCAN than its usual form), fcc Pd (ferromagnetic in r²SCAN, unlike the real metal; the moments lower that metal by about 10 meV per Pd atom) and fcc Au.", "Our list of phases has no other structure of this formula, so none was compared."], "structure": {"cell": {"a": 9.164, "b": 3.924, "c": 6.42, "beta": 97.56}, "sites": [["Ti", "2a", 0, 0, 0], ["Pd", "4i", 0.4351, 0, 0.2769], ["Au", "4i", 0.1423, 0, 0.4233], ["Au", "4i", 0.2863, 0, 0.8628]], "relaxed_in": "r²SCAN", "before_relaxation": {"source": "a guess, made by putting other elements into another crystal's structure, and relaxing or resizing it with learned potentials", "space_group": "C2/m", "cell": {"a": 9.175, "b": 3.947, "c": 6.411, "beta": 97.43}, "sites": [["Ti", "2a", 0, 0, 0], ["Pd", "4i", 0.4348, 0, 0.2773], ["Au", "4i", 0.1419, 0, 0.4228], ["Au", "4i", 0.2868, 0, 0.8639]]}}, "values": {"formation_energy_eV_per_atom": -0.34, "energy_above_hull_meV_per_atom": 0, "cohesive_energy_eV_per_atom": 4.14, "band_gap_eV": 0.0, "states_at_fermi_level_per_eV_per_atom": 0.49, "unenhanced_sommerfeld_coefficient_mJ_per_K2_per_mol_of_atoms": 1.15, "density_g_per_cm3": 15.22, "volume_Å3_per_atom": 16.35, "magnetic_order": "none", "formation_energy_with_spin_orbit_eV_per_atom": -0.355, "band_gap_with_spin_orbit_eV": 0.0, "states_at_fermi_level_with_spin_orbit_per_eV_per_atom": 0.5, "dimensions_of_bonding": 3, "is_polar": false, "nearest_neighbours_Å": {"Ti–Pd": 2.76, "Au–Au": 2.77, "Pd–Au": 2.81}, "neighbours": {"Ti": "4 Pd at 2.76 Å and 8 Au (4 at 2.83, 2 at 2.86 and 2 at 2.87 Å) [cuboctahedron]", "Pd": "2 Ti at 2.76 Å, 9 Au at 2.81 to 2.96 Å and 1 Pd at 2.95 Å [cuboctahedron]", "Au1": "5 Pd (2 at 2.81, 2 at 2.90 and 1 at 2.96 Å), 6 Au at 2.82 to 2.95 Å and 1 Ti at 2.86 Å [cuboctahedron]", "Au2": "5 Au (2 at 2.77, 2 at 2.82 and 1 at 2.95 Å), 4 Pd (2 at 2.82 and 2 at 2.88 Å) and 3 Ti (2 at 2.83 and 1 at 2.87 Å) [cuboctahedron]"}, "shortest_distances_of_other_pairs_Å": {"Ti–Ti": 3.92}, "lowest_mixture_of_other_formulas": [{"formula": "Ti2Pd3Au6", "space_group": "C2/m", "share_of_atoms": 0.524, "formation_energy_eV_per_atom": -0.395, "structure_is_by_analogy": true}, {"formula": "TiPd3Au4", "space_group": "Immm", "share_of_atoms": 0.381, "formation_energy_eV_per_atom": -0.348, "structure_is_by_analogy": true}, {"formula": "Au", "share_of_atoms": 0.095}], "energy_above_that_mixture_meV_per_atom": 0}, "notes_on_the_results": {"notes": ["The relaxed crystal is itself among the listed phases, one built by analogy with a form of Pd₂CuAu₄.", "No lower state came from starting with parallel or opposed spins."]}, "run_times": {"relaxation_and_ground_state": ["The learned potential PET-MAD, first guess at the structure, which DFT may not use (7 atoms): 14 s on 4 vCPUs (AMD EPYC).", "Our DFT code, r²SCAN single point, 7 runs (7 atoms): from 9 s (300 k-points, light settings) to 21 s (288 k-points, spin-polarised, light settings) on 4 vCPUs (Intel Xeon), summing to 1.7 min.", "Our DFT code, r²SCAN single point, 5 runs: from 9 s (7 atoms, 784 k-points) to 21 s (14 atoms, 150 k-points, spin-polarised, light settings) on 16 vCPUs (AMD EPYC), summing to 68 s.", "Our DFT code, r²SCAN relaxation (7 atoms, 360 k-points, 5 steps): 14 s on 16 vCPUs (AMD EPYC).", "Our DFT code, r²SCAN single point with band energies (7 atoms, 400 k-points, bands at 533 k-points): 14 s on 16 vCPUs (AMD EPYC).", "Our DFT code, r²SCAN single point with density of states (7 atoms, 192 k-points, 1,536-point k-mesh for the density of states): 8 s on 16 vCPUs (AMD EPYC).", "Our DFT code, r²SCAN+SOC single point with density of states (7 atoms, 192 k-points, 1,536-point k-mesh for the density of states): 32 s on 16 vCPUs (AMD EPYC).", "Together these used 44 vCPU-minutes."]}}